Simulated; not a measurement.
{"formula": "Y2W2O7", "space_group": "C2/m", "property": "Bader charges", "method": {"name": "r²SCAN+U (U = 3 eV on W), with Bader's analysis of the density", "program": "our DFT code", "known_error": "In our tests on over 100 crystals, our DFT code's and VASP's mean charges of an element differed by 0.01 e in the median, and by about 0.3 e at most, in perchlorates, where our DFT code's match a calculation with all the electrons."}, "notes": ["Sites are numbered by element in the order of the structure's list, and are given only where an element's atoms differ by 0.05 e or more.", "A Bader charge is not an oxidation state: in a salt it's usually smaller, and in an alloy it also counts how the atoms share the space.", "Our own script averages the atoms' charges, and gives any maximum of the density on a bond between two like atoms of a non-metal or metalloid to those atoms.", "The values leave out spin–orbit coupling.", "The remaining notes are on the crystal's structure and ground state.", "The gap in r²SCAN+U may be too narrow, but a U on Mo or W can also open a gap in a crystal that is really a metal.", "The magnetic orders were compared without spin–orbit coupling, which is strong on W, and can change which is lowest.", "r²SCAN+U can choose the wrong magnetic order, or give one to a crystal that really has none."], "caution": "The crystal's structure or ground state is in some doubt; see the notes after the results.", "structure": {"cell": {"a": 12.416, "b": 7.274, "c": 7.307, "beta": 123.97}, "sites": [["Y", "2a", 0, 0, 0], ["Y", "2c", 0, 0, 0.5], ["Y", "4e", 0.25, 0.25, 0], ["W", "2b", 0, 0.5, 0], ["W", "2d", 0, 0.5, 0.5], ["W", "4f", 0.25, 0.25, 0.5], ["O", "4i", 0.1243, 0, 0.8749], ["O", "4i", 0.1628, 0, 0.3929], ["O", "4i", 0.4094, 0, 0.1522], ["O", "8j", 0.1199, 0.2929, 0.1621], ["O", "8j", 0.1309, 0.2753, 0.6039]], "relaxed_in": "r²SCAN+U (U = 3 eV on W)", "starting_structure": "a calculated one from the Alexandria database"}, "values": {"mean_charges_e": {"Y": 2.27, "W": 2.48, "O": -1.36}, "charges_of_unlike_sites_e": {"W1": 2.88, "W2": 2.05, "W3": 2.51, "O1": -1.45, "O2": -1.35, "O3": -1.34, "O4": -1.33, "O5": -1.36}, "mean_basin_volumes_Å3": {"Y": 12.2, "W": 11.8, "O": 12.7}}, "ground_state": {"method": "r²SCAN+U", "program": "our DFT code", "energy_above_hull_meV_per_atom": 52, "magnetic_order": "antiferromagnetic", "kind_of_order_is_decided_in_this_method": false}, "notes_on_the_results": {"notes": ["The remaining notes are on the crystal's structure and ground state.", "One compound that might be among its lowest competing phases, W₈O₂₁ (from the Materials Project, space group Pbam, with 116 atoms in its primitive cell), went uncalculated, so the energy above the hull may be too low.", "Another structure of this formula, one from the Materials Project in space group I4_1/a, lies 5 meV per atom below the crystal.", "The lowest calculated mixture of competing phases rests on the fitted energy of W, with which that metal's compounds are usually off by 0.1 eV for each of its atoms, and seldom by over 0.3. Alloys and other metal-rich compounds of W are left out in r²SCAN+U, and one of them might lower the mixture.", "The magnetic order is undecided, since the lowest states are too close to rank with confidence.", "In its magnetic order, a distortion shifts atoms by up to 0.05 Å, which is averaged out in the structure that is given.", "The ground state's band edges weren't searched for again with spin–orbit coupling, so its gap with that may be too wide."]}, "run_times": {"this_property": ["Our DFT code, r²SCAN+U single point with Bader charges (44 atoms, 72 k-points, spin-polarised): 2.7 min on 16 vCPUs (AMD EPYC)."]}}